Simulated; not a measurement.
{"formula": "PrCdTl", "space_group": "P6_3/mmc", "property": "magnetic moments under pressure", "method": {"name": "r²SCAN, from cells of slightly less and more volume with the shape and atoms relaxed, at 0 K", "program": "our DFT code", "known_error": "In our tests of r²SCAN on three strongly magnetic metals, the net moment's fall with pressure was within 12% of the measured one in two of them, but three times too small in YFe₂, and in 29 crystals whose d ln m/d ln V was 1 or more, another meta-GGA found no magnetic order in half, and typically differed by a factor of two in the rest; none of those tests used our PAW files with 4f in the core."}, "notes": ["The values leave out spin–orbit coupling.", "The remaining notes are on the crystal's structure and ground state.", "A real form can lie above another if it is made at high pressure or temperature. DFT can also misrank two forms, as r²SCAN puts rutile above anatase, and hcp Co above bcc.", "Pr is calculated as trivalent, with its 4f electrons held in the core, so their moment and levels are left out. Its PAW file is pslibrary's, regenerated with an added f projector that was set by agreement with VASP.", "The ground state's values with spin–orbit coupling are our DFT code's without it, plus the changes that VASP finds in r²SCAN, since our DFT code can't add it with our PAW files that hold 4f electrons in the core."], "caution": "The crystal's structure or ground state is in some doubt; see the notes after the results.", "values": {"log_moment_slope_with_log_volume": -2.7, "hydrostatic_bulk_modulus_GPa": 55.3}, "structure": {"cell": {"a": 4.972, "c": 7.659}, "sites": [["Pr", "2a", 0, 0, 0], ["Cd", "2c", "1/3", "2/3", 0.25], ["Tl", "2d", "1/3", "2/3", 0.75]], "relaxed_in": "r²SCAN", "starting_structure": "a calculated one from the Materials Project"}, "ground_state": {"method": "r²SCAN", "program": "our DFT code", "energy_above_hull_meV_per_atom": 53, "magnetic_order_without_4f_moments": "ferromagnetic", "kind_of_order_is_decided_in_this_method": false}, "notes_on_the_results": {"notes": ["With 2% less and more volume (steps of 0.02 in ln V), and the shape and atoms relaxed, in the same magnetic order, the pressure changes by +1.16 and −1.06 GPa, which is a bulk modulus of 55.3 GPa. Each 1% of volume changes a by 0.20% and c by 0.60%.", "The integral of the spin density's size, which is 0.10 μB per atom, changes by +4.96% when squeezed and by −5.83% when stretched, so d ln m/d ln V is −2.70. The net moment changes by +0.018 and −0.021 μB per formula unit.", "The remaining notes are on the crystal's structure and ground state.", "The crystal lies 53 meV per atom above another structure of this formula, one from OQMD in space group P6_3mc.", "DFT often gives a metal weak moments, outside its 4f shells, that the real one lacks, so this one's may not be real."]}, "run_times": {"this_property": ["Our DFT code, r²SCAN relaxation in a fixed cell, 5 runs (6 atoms, 700 k-points, spin-polarised, 1 step): 11 to 14 s each on 16 vCPUs (AMD EPYC), summing to 62 s."]}}